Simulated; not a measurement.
{"formula": "LaCe2UO8", "space_group": "Pmmm", "property": "relaxed structure and formation energy", "method": {"name": "r²SCAN+U (U = 1 eV on Ce and 1 eV on uranium)", "program": "dft", "known_error": "On oxides and halides of Ce and uranium in our tests, it missed measured formation enthalpies by 0.04 eV per atom on average."}, "notes": ["A learned potential took the relaxation's first steps, and DFT finished it. No distortion of lower symmetry was looked for, except any that an order of spins or orbitals brings, so the crystal may be unstable against one.", "The values with spin–orbit coupling rest on a further run, with no atom moved and the spins started along c. All the others leave it out.", "The hull is built from a list of measured and predicted phases of these elements, in the same method. Most of those were relaxed by a learned potential and then loosely by DFT, which in a few left the potential's cell as it was.", "The energies of the metals with a U, and of O₂, F₂ and Cl₂, each have a shift that is fitted to measured formation enthalpies.", "A label such as O1 counts that element's sites, in the structure's order.", "Our list of phases has no other structure of this formula, so none was compared.", "The moments on uranium are the spins alone, without the orbital moment, which opposes the spin and is usually as large or larger. The real moments on uranium, and their order, may be quite different, or they may vanish.", "Uranium has no stable isotope, so this crystal is radioactive.", "Its gap is called direct or indirect in the zone of the magnetic cell, which is twice as large as the crystal's primitive cell and folds its bands.", "The formation energy isn't corrected for spin–orbit coupling.", "In our tests on UO₂, CeO₂ and CeF₃, the gap in r²SCAN+U was about 1 to 3 eV too narrow (against the measured gaps in Chen and Kaltsoyannis, J. Phys. Chem. C 126, 11426, 2022; Lukens et al., Chemical Science, 2023; and Itoh et al., Journal of Luminescence, 2009).", "With spin–orbit coupling a gap in r²SCAN+U is usually too narrow, so it needn't be nearer the real one than the gap without.", "r²SCAN+U can choose the wrong magnetic order, or give one to a crystal that really has none."], "caution": "Some of these results are doubtful; see the notes after them.", "structure": {"cell": {"a": 3.989, "b": 5.463, "c": 7.564}, "sites": [["La", "1a", 0, 0, 0], ["Ce", "2t", 0.5, 0.5, 0.252], ["U", "1c", 0, 0, 0.5], ["O", "2o", 0.5, 0.2649, 0], ["O", "2p", 0.5, 0.2388, 0.5], ["O", "4u", 0, 0.2504, 0.2734]], "relaxed_in": "r²SCAN+U (U = 1 eV on Ce and 1 eV on uranium)", "before_relaxation": {"source": "a calculated one from the Alexandria database", "space_group": "Pmmm", "cell": {"a": 3.967, "b": 5.498, "c": 7.626}, "sites": [["La", "1a", 0, 0, 0], ["Ce", "2t", 0.5, 0.5, 0.2508], ["U", "1c", 0, 0, 0.5], ["O", "2o", 0.5, 0.2638, 0], ["O", "2p", 0.5, 0.2329, 0.5], ["O", "4u", 0, 0.2456, 0.276]]}}, "values": {"formation_energy_eV_per_atom": -3.742, "energy_above_hull_meV_per_atom": 22, "band_gap_eV": 0.81, "gap_is_direct": false, "least_direct_gap_eV": 0.89, "density_g_per_cm3": 7.91, "volume_Å3_per_atom": 13.74, "magnetic_order": "antiferromagnetic", "kind_of_order_is_decided_in_this_method": true, "net_moment_μB_per_formula_unit": 0.0, "band_gap_with_spin_orbit_eV": 0.63, "dimensions_of_bonding": 3, "is_polar": false, "nearest_neighbours_Å": {"U–O": 2.19, "Ce–O": 2.3, "La–O": 2.46}, "neighbours": {"La": "8 O (4 at 2.46 and 4 at 2.48 Å) [LaO₈ cube]", "Ce": "8 O (2 at 2.30, 2 at 2.36 and 4 at 2.42 Å) [CeO₈ cube]", "U": "8 O (4 at 2.19 and 4 at 2.38 Å) [UO₈ cube]", "O1": "2 Ce at 2.30 Å and 2 La at 2.46 Å", "O2": "2 Ce at 2.36 Å and 2 U at 2.38 Å", "O3": "1 U at 2.19 Å, 2 Ce at 2.42 Å and 1 La at 2.48 Å"}, "shortest_distances_of_other_pairs_Å": {"Ce–Ce": 3.75, "La–U": 3.78, "Ce–U": 3.87, "La–Ce": 3.88, "La–La": 3.99, "U–U": 3.99}, "lowest_mixture_of_other_formulas": [{"formula": "CeO2", "space_group": "Fm-3m", "share_of_atoms": 0.5, "formation_energy_eV_per_atom": -3.768, "structure_is_from": "the Materials Project"}, {"formula": "LaUO4", "space_group": "R-3m", "share_of_atoms": 0.5, "formation_energy_eV_per_atom": -3.758, "structure_is_from": "the Materials Project"}], "energy_above_that_mixture_meV_per_atom": 22}, "notes_on_the_results": {"notes": ["Through its 8 O, La shares edges with 2 La, 8 Ce and 2 U. Through its 8 O, Ce shares edges with 4 La, 4 Ce and 4 U. Through its 8 O, U shares edges with 2 La, 8 Ce and 2 U.", "The formation energy is relative to double hcp La, Ce's fitted energy, uranium's fitted energy and O₂'s fitted energy.", "Occupations of the f shells' natural orbitals, out of 1 for each spin, with U = 1 eV on Ce and 1 eV on uranium: Ce, 0.15, 0.07, 0.06, 0.05, 0.04 × 2, 0.03 in both spins; U, majority 0.97, 0.26, 0.21, 0.10 × 2, 0.08 × 2 and minority 0.21, 0.15, 0.10, 0.09, 0.08, 0.07, 0.05. These 5f orbitals are found without spin–orbit coupling, which would mix them, so the real states are combinations of them.", "The electrons with a U may settle in several states, and this is the lowest that a search found in this cell."]}, "run_times": {"relaxation_and_ground_state": ["The learned potential PET-OMat, first guess at the structure, which DFT may not use (12 atoms): 11 s on 4 vCPUs (AMD EPYC).", "r²SCAN+U single point, 12 runs: from 36 s (12 atoms, 120 k-points, light settings) to 2.8 min (12 atoms, 256 k-points, spin-polarised) on 4 vCPUs (Intel Xeon), summing to 15 min.", "r²SCAN+U single point, 8 runs (24 atoms, spin-polarised): from 18 s to 64 s (both of those: 60 k-points, light settings) on 16 vCPUs, summing to 5.0 min.", "r²SCAN+U search for the lowest filling of the orbitals, 2 runs (spin-polarised, light settings): 48 s (24 atoms, 8 k-points) and 73 s (12 atoms, 16 k-points) on 4 vCPUs (Intel Xeon).", "r²SCAN+U relaxation (12 atoms, 120 k-points, spin-polarised, 8 steps): 2.5 min on 16 vCPUs (Intel Xeon).", "r²SCAN+U single point with band energies, 3 runs (24 atoms, spin-polarised): from 37 s (128 k-points, bands at 76 k-points) to 58 s (128 k-points, bands at 8 k-points) on 16 vCPUs, summing to 2.3 min.", "r²SCAN+U+SOC single point with band energies, 2 runs (24 atoms, 48 k-points): 8.4 min (bands at 12 k-points) and 24 min (with a search for the band edges over many further k-points) on 16 vCPUs (Intel Xeon).", "Together these used 12 vCPU-hours."]}}